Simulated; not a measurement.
{"property": "XPS core-level shifts at a defect", "host": "bixbyite In₂O₃", "formula": "In2O3", "space_group": "Ia-3", "defect": "Ti on a site of In next to Zn on a site of In", "symbol": "Ti_In–Zn_In(0)", "charge": 0, "series": ["Core-level shifts of Ti in bixbyite In₂O₃", "Core-level shifts of Zn in bixbyite In₂O₃", "Core-level shifts of the host's atoms around a guest on a site of In next to Zn on a site of In in bixbyite In₂O₃"], "method": "Every value is calculated by DFT, and not measured, in the plane-wave PAW program VASP 6.6.1. The cell has 160 sites, on a lattice from r²SCAN in our DFT code, with one mean-value k-point, a cutoff of 410 eV, a finer grid for the density than usual and the PAW files In_d, O, Ti_sv and Zn. The start is the lowest state of this charge in an earlier search of many sites, shapes and spins, in r²SCAN and HSE06. Its relaxation is in the meta-GGA r²SCAN, as a closed shell. That state's bonds, charges and core levels are used to choose at most three atoms, within 5.5 Å of the defect. On that structure, r²SCAN, the screened hybrid HSE06 and the GGA PBEsol give each one's binding energy as the difference of two total energies (ΔSCF), without and with a whole core hole. Its electron leaves the cell, the valence electrons relax, and the atoms and the other core electrons are held. The hole has no spin, and there is no spin–orbit coupling. Such an energy holds a constant of the PAW file, so only its shift is given, from a reference in the same supercell. Our own code aligns each cell with the perfect one by its far atoms' core levels, and takes out the potential of a charged defect's images, as Kumagai and Oba's point charges (Phys. Rev. B 89, 195205) in the crystal's calculated static permittivity. Bader charges are from critic2, with the smooth valence density summed in the whole density's basins, so they can differ from all-electron ones. The warm-ups start from neutral atoms' density, which in a charged cell draws a harmless warning from VASP's mixer (BRMIX).", "definitions": "A positive shift is to a higher binding energy. It's that between two peaks of one sample, with one Fermi level, in the limit of few defects. A defect that moves the Fermi level also moves all the peaks together, which isn't counted. A charged defect's own potential is counted, with no screening by free carriers or by a nearby defect of the other sign. The initial-state part is from the Kohn–Sham core level in the ground state, and the screening part is the rest, which is negative where the electrons screen the hole better than at the reference. The final state is the one that an SCF with a closed shell reached, and there are no satellites, widths or intensities. Few atoms lie beside a dilute defect, so a shift doesn't show that its peak could be seen. A small v is a vacancy.", "lab_check": "This method missed its lab check, whose mark was a mean miss of 25%. On 36 shifts of a host's atom with one or two known bonds changed, r²SCAN's mean miss was 0.63 eV, or 56% of the measured shifts' mean size (59% in HSE06 and 52% in PBEsol). Of the 34 that were measured at 0.3 eV or more, it gave 33 the right sign and 1 almost no shift, but it gave the smaller shift of Si–H in silicon the wrong sign. All are lines of O, C, Si, Ge or As, so no metal's line was checked, and none was measured at a lone defect in a bulk crystal. They are of the same bond at a surface, at an interface or in a film, where its strain, screening and charge differ. Our shift was too large in 13 of the 14 where our defect was charged (mostly O–H), and too small in 15 of the 22 where it was neutral. On 6 shifts between two forms of a guest, mostly in heavily doped or implanted samples, r²SCAN's mean miss was 2.55 eV (89%), with every sign right. Most of that miss is from two shifts in SiO₂ between forms of opposite charge, which it made about 2.5 times too large.", "known_error": "In our tests in r²SCAN, a cell about twice as large moved 35 shifts at 16 charged defects by a mean 0.02 eV (1.5% of their mean size) and at most 0.08, and 12 shifts at 6 neutral ones by a mean 0.04 eV (6%) and at most 0.15, at a deep defect in silicon. A cutoff of 600 eV with harder PAW files for the light elements moved 20 shifts by a mean 0.01 eV (0.7%). Like atoms' core levels in the perfect cells differ by up to 0.04 eV, and mostly by under 0.01, so a shift of under 0.1 eV means little. Searching 61 defects again, with three times the random moves, found a lower state at 7 of their 183 stable charges (4%).", "lines": [{"line": "Ti 2p", "atom": "Ti1", "which": "the defect's own Ti", "neighbours_in_r²SCAN": "6 O at 1.86 to 2.14 Å", "Bader_charge_in_r²SCAN_e": 2.33, "against": "the line of Ti_In(+1) in the same crystal", "shift_eV": {"r²SCAN": -0.46, "HSE06": -0.42, "PBEsol": -0.44}, "agreement_between_methods": "The three methods agree on the sign. They span 0.04 eV, or 9% of their mean size.", "parts_in_r²SCAN_eV": {"initial_state": -0.51, "screening": 0.05}, "alignment_and_images_included_in_r²SCAN_eV": -0.38, "reference_sites_in_r²SCAN": [{"neighbours": "6 O at 1.94 to 2.16 Å", "Bader_charge_e": 2.32}]}, {"line": "Zn 2p", "atom": "Zn2", "which": "the defect's own Zn", "neighbours_in_r²SCAN": "5 O at 2.01 to 2.50 Å", "Bader_charge_in_r²SCAN_e": 1.34, "against": "the line of Zn_In(-1) in the same crystal", "shift_eV": {"r²SCAN": 0.66, "HSE06": 0.69, "PBEsol": 0.66}, "agreement_between_methods": "The three methods agree on the sign. They span 0.03 eV, or 4% of their mean size.", "parts_in_r²SCAN_eV": {"initial_state": 0.78, "screening": -0.12}, "alignment_and_images_included_in_r²SCAN_eV": 0.25, "reference_sites_in_r²SCAN": [{"neighbours": "6 O at 2.16 to 2.17 Å", "Bader_charge_e": 1.36}]}, {"line": "O 1s", "atom": "O3", "which": "the O whose bonds the defect changes most, or one of several such, which is on or near a site of its own, 1.9 Å from the nearest part of the defect", "neighbours_in_r²SCAN": "1 Ti at 1.86 Å and 2 In at 2.15 to 2.26 Å", "Bader_charge_in_r²SCAN_e": -1.22, "against": "the line of O in the perfect crystal", "shift_eV": {"r²SCAN": -0.19, "HSE06": -0.18, "PBEsol": -0.21}, "agreement_between_methods": "The three methods agree on the sign. They span 0.03 eV, or 16% of their mean size.", "parts_in_r²SCAN_eV": {"initial_state": -0.08, "screening": -0.11}, "alignment_and_images_included_in_r²SCAN_eV": -0.14, "reference_sites_in_r²SCAN": [{"neighbours": "4 In at 2.13 to 2.23 Å", "Bader_charge_e": -1.29}]}], "structure_in_r²SCAN": {"shape": "One Ti lies on a 6-fold site of In, with 6 O at 1.86 to 2.14 Å. One Zn lies on a 6-fold site of In, with 5 O at 2.01 to 2.50 Å. Those two atoms are 3.49 Å apart. The site of In that holds Ti is of kind 1 of 2, which has 6 O at 2.18 Å in the perfect crystal. The site of In that holds Zn is of kind 2 of 2, which has 6 O at 2.13 to 2.23 Å in the perfect crystal.", "largest_force_eV_per_Å": 0.03, "triplet_above_the_closed_shell_at_this_structure_and_k_point_eV": 2.3, "nearest_and_most_shifted_atoms": {"columns": "atom, x, y and z (Å from the defect's middle), Bader charge (e), and initial-state shift (eV; In 3d, O 1s, Ti 2p and Zn 2p) from its own site in the perfect crystal, or for one of the defect's own atoms from its reference", "rows": ["Ti1 -1.128 0.041 1.330 +2.33 -0.51", "Zn2 1.128 -0.040 -1.330 +1.34 +0.78", "O3 0.045 1.353 0.737 -1.22 -0.08", "O4 -0.431 -1.298 0.168 -1.25 -0.03", "O5 2.436 -0.907 -0.079 -1.27 +0.00", "O6 2.577 0.992 -2.277 -1.28 -0.28", "O7 -2.481 0.851 0.069 -1.29 +0.05", "O8 0.073 -0.797 2.738 -1.29 +0.03", "O9 0.239 -1.328 -2.657 -1.28 -0.07", "O10 -0.154 1.390 -2.223 -1.28 -0.02", "O11 -2.078 1.364 2.700 -1.29 -0.11", "O12 -2.545 -1.251 2.271 -1.30 -0.12", "In13 1.354 2.209 -3.640 +1.93 -0.06", "In14 -1.178 2.507 -0.773 +1.94 +0.10", "In15 1.306 -2.105 1.335 +1.93 +0.09", "In16 -1.168 0.031 -3.631 +1.94 +0.00", "In17 3.901 0.037 -3.692 +1.94 -0.09", "O18 -2.602 3.705 0.426 -1.28 +0.14", "O19 0.235 -3.646 2.350 -1.28 +0.12"]}, "references": {"Ti_In(+1)": "One Ti lies on a 6-fold site of In, with 6 O at 1.94 to 2.16 Å. The site of In that holds Ti is of kind 2 of 2, which has 6 O at 2.13 to 2.23 Å in the perfect crystal.", "Zn_In(-1)": "One Zn lies on a 6-fold site of In, with 6 O at 2.16 to 2.17 Å. The site of In that holds Zn is of kind 1 of 2, which has 6 O at 2.18 Å in the perfect crystal."}, "primitive_cell_Å": ["5.0785 5.0785 5.0785", "5.0785 -5.0785 -5.0785", "-5.0785 5.0785 -5.0785"], "supercell_matrix": [[-1, 1, 0], [-1, -1, -2], [-1, -2, -1]], "nearest_image_Å": 14.4}, "run_times": ["r²SCAN relaxation in VASP, with core levels and a triplet's single point, 3 runs (160 atoms): 1,009 to 1,468 s each on 16 vCPUs (AMD EPYC, Intel Xeon).", "r²SCAN relaxation of the perfect cell in VASP, with core levels (160 atoms): 517 s on 16 vCPUs (AMD EPYC).", "r²SCAN single point in VASP, and its Bader charges in critic2, 4 runs (160 atoms): 517 to 1,333 s each on 16 vCPUs (AMD EPYC, Intel Xeon).", "r²SCAN single points without a core hole and with each, in VASP, from a semilocal warm-up, 4 runs (160 atoms): 1,301 to 3,796 s each on 16 vCPUs (AMD EPYC, Intel Xeon).", "HSE06 single point without a core hole, in VASP, from a semilocal warm-up, 4 runs (160 atoms): 1,789 to 2,593 s each on 16 vCPUs (AMD EPYC).", "HSE06 single point with a core hole, in VASP, from a semilocal warm-up, 6 runs (160 atoms): 1,771 to 17,862 s each on 16 vCPUs (AMD EPYC, Intel Xeon).", "PBEsol single points without a core hole and with each, in VASP, from a semilocal warm-up, 4 runs (160 atoms): 456 to 1,187 s each on 16 vCPUs (AMD EPYC, Intel Xeon).", "PBEsol single point without a core hole, in VASP, from a semilocal warm-up (160 atoms): 293 s on 16 vCPUs (Intel Xeon)."]}